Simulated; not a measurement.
{"formula": "HfNbRh6", "space_group": "P4/mmm", "property": "electric field gradients and quadrupole couplings", "method": {"name": "r²SCAN", "program": "dft", "known_error": "In our tests on 74 crystals, 83 quadrupole couplings of various elements lay typically 10% from the measured ones, and within 25% four times in five, though small ones can be far off."}, "notes": ["The gradients are for atoms at rest. Vzz is the tensor's principal value of largest size. A coupling is the size of eQVzz/h, for the isotope's tabulated quadrupole moment Q (Stone, IAEA, INDC(NDS)-0833, 2021). A site's number counts its element's sites in the structure's order.", "Spin–orbit coupling is left out, which can move the gradients at and beside Hf. In our tests it moved some heavy elements' by next to nothing, and Bi's in Bi₂Se₃ by over half."], "caution": "Some of these results are doubtful; see the notes after them.", "structure": {"cell": {"a": 5.505, "c": 3.885}, "sites": [["Hf", "1a", 0, 0, 0], ["Nb", "1c", 0.5, 0.5, 0], ["Rh", "2f", 0, 0.5, 0], ["Rh", "4k", 0.2541, 0.2541, 0.5]], "relaxed_in": "r²SCAN", "starting_structure": "a guess, made by putting other elements into another crystal's structure, and relaxing or resizing it with learned potentials"}, "values": {"sites": {"Hf": {"Vzz_1e21_V_per_m2": 1.27, "asymmetry": 0.0, "isotope": "177Hf", "quadrupole_coupling_size_MHz": 104, "highest_NQR_line_MHz": 22.2}, "Nb": {"Vzz_1e21_V_per_m2": -0.36, "asymmetry": 0.0, "Vzz_axis": "along c", "isotope": "93Nb", "quadrupole_coupling_size_MHz": 2.76, "highest_NQR_line_MHz": 0.459}, "Rh1": {"Vzz_1e21_V_per_m2": -3.32, "asymmetry": 0.05}, "Rh2": {"Vzz_1e21_V_per_m2": -3.7, "asymmetry": 0.02}}}, "ground_state": {"method": "r²SCAN", "program": "dft", "energy_above_hull_meV_per_atom": 0, "magnetic_order": "none"}, "notes_on_the_results": {"notes": ["At Nb, a coarser mesh of k-points changes the gradient by 21%.", "By Löwdin's projections, Nb's d orbitals hold 4.10 electrons, and dxy + dx²−y² − (dxz + dyz)/2 − dz² is 0.00, with z along the axis of Vzz. These counts move charge from anions to cations, so they compare only between sites with like neighbours, and to about 0.03 electron. A positive imbalance makes Vzz more positive, but uneven p orbitals, which aren't counted, often outweigh it.", "At Hf, Rh1 and Rh2, a coarser mesh of k-points may change the gradient by up to a quarter, or by 0.04 × 10²¹ V/m² where it is small."]}, "run_times": {"this_property": ["r²SCAN single point with electric field gradients (8 atoms, 3,328 k-points): 19 s on 16 vCPUs (AMD EPYC).", "r²SCAN single point with electric field gradients (8 atoms, 1,568 k-points): 41 s on 4 vCPUs (AMD EPYC).", "r²SCAN single point (8 atoms, 784 k-points): 32 s on 4 vCPUs (AMD EPYC).", "Together these used 9.9 vCPU-minutes."]}}